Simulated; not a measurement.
{"material": "amorphous Ga₀.₈Y₀.₂O₁.₅ on 4H-SiC", "family": "amorphous insulators on GaN and silicon carbide", "design": {"channel": "4H-SiC", "host": "Ga", "guest": "Y", "share": 0.2, "nitrogen": 0}, "what": "one periodic stack of amorphous Ga₀.₈Y₀.₂O₁.₅ and 4H-SiC(0001), with two interfaces", "formula": "Ga35Y9C120H24O78Si120", "method": "Quenched from the melt with the learned potential PET-MAD, and partly relaxed in r²SCAN with the channel's inner planes held. The barriers use this stack's line-up, HSE06 edges for the channel, and dielectric-dependent PBE0 edges for the vibrating glass. The channel is two mirrored halves, whose backs are capped with hydrogen and face each other across a gap.", "check_against_measurements": {"summary": "Barriers for holes were compared with 18 photoemission values from three groups, mostly of simple oxides on GaN. A change of insulator within one group's values was 0.63 eV off, against 1.03 eV for predicting no change, but among the metal oxides alone it was hardly better than predicting no change. Barriers for electrons failed the same check (1.6 eV off, no better than no change), and oxynitrides, the interface's own dipole and the other properties are unchecked.", "properties": {"barrier for holes": {"bar": "missed, with an error in a change of 0.63 eV, where 0.5 was allowed and predicting no change gives 1.03", "least_change_taken_as_resolved": "0.65 eV"}}, "failed": {"barrier for electrons": "an error in a change of 1.63 eV, against a bar of 0.50 and 1.60 for predicting no change"}}, "known_limit": "Against 12 measured cases on GaN and SiC, ten of this method's conduction edges were within about 0.8 eV, as often high as low. MgO's was about 3 eV too low, and that of an oxide of Al and Ti 1.5 eV too high. So a change in the barrier for electrons between insulators was no better than predicting none.", "caveats": ["By our own rule, a cell is partly crystallised if its cations' strongest Bragg peak is over half a perfect crystal's. Glassy ones have 0.15 to 0.4 of it, and some lie between.", "The hybrid's gaps of these glasses can miss those of real films by about 2 eV either way. Silica's is 9.9 eV against a measured 8.9 (Afanas'ev and Stesmans, 2000), and MgO's barriers on GaN are 2.3 eV for holes and 0.1 for electrons, against a measured 1.2 and 2.8 (Supardan and colleagues, 2019)."], "quench_ps": 13.8, "partly_crystallised": false, "strongest_bragg_peak_of_the_cations": 0.178, "barriers_ev": {"electrons": -0.964, "holes": 2.734}, "r2scan_gap_at_one_k_point_ev": 1.749, "largest_force_left_ev_angstrom": 0.084, "structure_from_learned_potential": {"lattice_angstrom": [[9.228, 5.328, 0.0], [-9.228, 5.328, 0.0], [0.0, 0.0, 45.604]], "sites_fractional": [["Si", 0.0004, 0.5054, 0.6025], ["Si", 0.1684, 0.8362, 0.6007], ["Si", 0.0013, 0.0041, 0.5987], ["Si", 0.1647, 0.3376, 0.6024], ["Si", 0.3302, 0.6667, 0.6021], ["Si", 0.3377, 0.172, 0.6015], ["Si", 0.4971, 0.5036, 0.6002], ["Si", 0.6723, 0.8375, 0.602], ["Si", 0.5001, 0.0023, 0.6009], ["Si", 0.662, 0.3356, 0.602], ["Si", 0.8333, 0.671, 0.6006], ["Si", 0.8303, 0.1679, 0.6006], ["C", 0.1664, 0.6688, 0.5871], ["C", 0.3342, 0.0032, 0.5871], ["C", 0.17, 0.173, 0.5879], ["C", 0.3288, 0.5016, 0.5874], ["C", 0.5005, 0.8341, 0.5888], ["C", 0.4996, 0.3369, 0.5866], ["C", 0.6673, 0.6697, 0.5868], ["C", 0.8342, 0.0037, 0.5861], ["C", 0.6645, 0.1697, 0.5875], ["C", 0.832, 0.5018, 0.5885], ["C", 0.0012, 0.8357, 0.5868], ["C", 0.9989, 0.3371, 0.588], ["Si", 0.1666, 0.6667, 0.546], ["Si", 0.3335, 0.0006, 0.5458], ["Si", 0.1678, 0.1686, 0.546], ["Si", 0.3318, 0.5001, 0.546], ["Si", 0.4999, 0.8331, 0.5465], ["Si", 0.5, 0.3337, 0.5458], ["Si", 0.667, 0.6673, 0.5458], ["Si", 0.8331, 0.0004, 0.5455], ["Si", 0.666, 0.1672, 0.546], ["Si", 0.8329, 0.5, 0.5464], ["Si", 0.0001, 0.8333, 0.5455], ["Si", 0.0002, 0.3344, 0.5463], ["C", 0.1667, 0.5, 0.532], ["C", 0.3333, 0.8333, 0.532], ["C", 0.1667, 1.0, 0.532], ["C", 0.3333, 0.3333, 0.532], ["C", 0.5, 0.6667, 0.532], ["C", 0.5, 0.1667, 0.532], ["C", 0.6667, 0.5, 0.532], ["C", 0.8333, 0.8333, 0.532], ["C", 0.6667, 1.0, 0.532], ["C", 0.8333, 0.3333, 0.532], ["C", 0.0, 0.6667, 0.532], ["C", 0.0, 0.1667, 0.532], ["Si", 0.1667, 0.5, 0.4905], ["Si", 0.3333, 0.8333, 0.4905], ["Si", 0.1667, 1.0, 0.4905], ["Si", 0.3333, 0.3333, 0.4905], ["Si", 0.5, 0.6667, 0.4905], ["Si", 0.5, 0.1667, 0.4905], ["Si", 0.6667, 0.5, 0.4905], ["Si", 0.8333, 0.8333, 0.4905], ["Si", 0.6667, 1.0, 0.4905], ["Si", 0.8333, 0.3333, 0.4905], ["Si", 0.0, 0.6667, 0.4905], ["Si", 0.0, 0.1667, 0.4905], ["C", 0.1667, 0.6667, 0.4767], ["C", 0.3333, 0.0, 0.4767], ["C", 0.1667, 0.1667, 0.4767], ["C", 0.3333, 0.5, 0.4767], ["C", 0.5, 0.8333, 0.4767], ["C", 0.5, 0.3333, 0.4767], ["C", 0.6667, 0.6667, 0.4767], ["C", 0.8333, 0.0, 0.4767], ["C", 0.6667, 0.1667, 0.4767], ["C", 0.8333, 0.5, 0.4767], ["C", 0.0, 0.8333, 0.4767], ["C", 0.0, 0.3333, 0.4767], ["Si", 0.1667, 0.6667, 0.4353], ["Si", 0.3333, 0.0, 0.4353], ["Si", 0.1667, 0.1667, 0.4353], ["Si", 0.3333, 0.5, 0.4353], ["Si", 0.5, 0.8333, 0.4353], ["Si", 0.5, 0.3333, 0.4353], ["Si", 0.6667, 0.6667, 0.4353], ["Si", 0.8333, 0.0, 0.4353], ["Si", 0.6667, 0.1667, 0.4353], ["Si", 0.8333, 0.5, 0.4353], ["Si", 0.0, 0.8333, 0.4353], ["Si", 0.0, 0.3333, 0.4353], ["C", 1.0, 0.5, 0.4216], ["C", 0.1667, 0.8333, 0.4216], ["C", 0.0, 0.0, 0.4216], ["C", 0.1667, 0.3333, 0.4216], ["C", 0.3333, 0.6667, 0.4216], ["C", 0.3333, 0.1667, 0.4216], ["C", 0.5, 0.5, 0.4216], ["C", 0.6667, 0.8333, 0.4216], ["C", 0.5, 1.0, 0.4216], ["C", 0.6667, 0.3333, 0.4216], ["C", 0.8333, 0.6667, 0.4216], ["C", 0.8333, 0.1667, 0.4216], ["Si", 1.0, 0.5, 0.3801], ["Si", 0.1667, 0.8333, 0.3801], ["Si", 0.0, 0.0, 0.3801], ["Si", 0.1667, 0.3333, 0.3801], ["Si", 0.3333, 0.6667, 0.3801], ["Si", 0.3333, 0.1667, 0.3801], ["Si", 0.5, 0.5, 0.3801], ["Si", 0.6667, 0.8333, 0.3801], ["Si", 0.5, 1.0, 0.3801], ["Si", 0.6667, 0.3333, 0.3801], ["Si", 0.8333, 0.6667, 0.3801], ["Si", 0.8333, 0.1667, 0.3801], ["C", 0.1667, 0.6667, 0.3662], ["C", 0.3333, 0.0, 0.3662], ["C", 0.1667, 0.1667, 0.3662], ["C", 0.3333, 0.5, 0.3662], ["C", 0.5, 0.8333, 0.3662], ["C", 0.5, 0.3333, 0.3662], ["C", 0.6667, 0.6667, 0.3662], ["C", 0.8333, 0.0, 0.3662], ["C", 0.6667, 0.1667, 0.3662], ["C", 0.8333, 0.5, 0.3662], ["C", 0.0, 0.8333, 0.3662], ["C", 0.0, 0.3333, 0.3662], ["H", 0.1667, 0.6667, 0.3428], ["H", 0.3333, 0.0, 0.3428], ["H", 0.1667, 0.1667, 0.3428], ["H", 0.3333, 0.5, 0.3428], ["H", 0.5, 0.8333, 0.3428], ["H", 0.5, 0.3333, 0.3428], ["H", 0.6667, 0.6667, 0.3428], ["H", 0.8333, 0.0, 0.3428], ["H", 0.6667, 0.1667, 0.3428], ["H", 0.8333, 0.5, 0.3428], ["H", 0.0, 0.8333, 0.3428], ["H", 0.0, 0.3333, 0.3428], ["Si", 0.0014, 0.4998, 0.9987], ["Si", 0.1675, 0.8326, 0.0009], ["Si", 0.0013, 0.0016, 0.9984], ["Si", 0.1677, 0.3334, 0.9995], ["Si", 0.3347, 0.6683, 0.9999], ["Si", 0.3362, 0.1721, 0.9994], ["Si", 0.4981, 0.4997, 0.0012], ["Si", 0.667, 0.8334, 0.001], ["Si", 0.5042, 0.003, 0.9985], ["Si", 0.6675, 0.3347, 0.9988], ["Si", 0.8347, 0.6666, 0.999], ["Si", 0.8302, 0.1658, 0.9999], ["C", 0.1674, 0.6664, 0.0141], ["C", 0.3359, 0.0027, 0.0124], ["C", 0.1673, 0.1669, 0.0135], ["C", 0.3326, 0.5007, 0.0139], ["C", 0.5014, 0.8354, 0.0135], ["C", 0.501, 0.3351, 0.0139], ["C", 0.6673, 0.6665, 0.0136], ["C", 0.8342, 0.9995, 0.0134], ["C", 0.6659, 0.168, 0.0138], ["C", 0.8353, 0.5011, 0.0129], ["C", 0.0004, 0.8344, 0.013], ["C", 0.0001, 0.3329, 0.0129], ["Si", 0.1665, 0.6662, 0.0552], ["Si", 0.3342, 0.0009, 0.0547], ["Si", 0.1666, 0.1665, 0.0549], ["Si", 0.3328, 0.4999, 0.0552], ["Si", 0.5003, 0.8341, 0.0551], ["Si", 0.5001, 0.3334, 0.0551], ["Si", 0.667, 0.6666, 0.0553], ["Si", 0.8338, 0.0, 0.055], ["Si", 0.6664, 0.1669, 0.0549], ["Si", 0.8339, 0.5001, 0.0546], ["Si", 0.9999, 0.8335, 0.0548], ["Si", 1.0, 0.3334, 0.0547], ["C", 0.1667, 0.5, 0.0689], ["C", 0.3333, 0.8333, 0.0689], ["C", 0.1667, 1.0, 0.0689], ["C", 0.3333, 0.3333, 0.0689], ["C", 0.5, 0.6667, 0.0689], ["C", 0.5, 0.1667, 0.0689], ["C", 0.6667, 0.5, 0.0689], ["C", 0.8333, 0.8333, 0.0689], ["C", 0.6667, 1.0, 0.0689], ["C", 0.8333, 0.3333, 0.0689], ["C", 0.0, 0.6667, 0.0689], ["C", 0.0, 0.1667, 0.0689], ["Si", 0.1667, 0.5, 0.1104], ["Si", 0.3333, 0.8333, 0.1104], ["Si", 0.1667, 1.0, 0.1104], ["Si", 0.3333, 0.3333, 0.1104], ["Si", 0.5, 0.6667, 0.1104], ["Si", 0.5, 0.1667, 0.1104], ["Si", 0.6667, 0.5, 0.1104], ["Si", 0.8333, 0.8333, 0.1104], ["Si", 0.6667, 1.0, 0.1104], ["Si", 0.8333, 0.3333, 0.1104], ["Si", 0.0, 0.6667, 0.1104], ["Si", 0.0, 0.1667, 0.1104], ["C", 0.1667, 0.6667, 0.1243], ["C", 0.3333, 0.0, 0.1243], ["C", 0.1667, 0.1667, 0.1243], ["C", 0.3333, 0.5, 0.1243], ["C", 0.5, 0.8333, 0.1243], ["C", 0.5, 0.3333, 0.1243], ["C", 0.6667, 0.6667, 0.1243], ["C", 0.8333, 0.0, 0.1243], ["C", 0.6667, 0.1667, 0.1243], ["C", 0.8333, 0.5, 0.1243], ["C", 0.0, 0.8333, 0.1243], ["C", 0.0, 0.3333, 0.1243], ["Si", 0.1667, 0.6667, 0.1656], ["Si", 0.3333, 0.0, 0.1656], ["Si", 0.1667, 0.1667, 0.1656], ["Si", 0.3333, 0.5, 0.1656], ["Si", 0.5, 0.8333, 0.1656], ["Si", 0.5, 0.3333, 0.1656], ["Si", 0.6667, 0.6667, 0.1656], ["Si", 0.8333, 0.0, 0.1656], ["Si", 0.6667, 0.1667, 0.1656], ["Si", 0.8333, 0.5, 0.1656], ["Si", 0.0, 0.8333, 0.1656], ["Si", 0.0, 0.3333, 0.1656], ["C", 1.0, 0.5, 0.1793], ["C", 0.1667, 0.8333, 0.1793], ["C", 0.0, 0.0, 0.1793], ["C", 0.1667, 0.3333, 0.1793], ["C", 0.3333, 0.6667, 0.1793], ["C", 0.3333, 0.1667, 0.1793], ["C", 0.5, 0.5, 0.1793], ["C", 0.6667, 0.8333, 0.1793], ["C", 0.5, 1.0, 0.1793], ["C", 0.6667, 0.3333, 0.1793], ["C", 0.8333, 0.6667, 0.1793], ["C", 0.8333, 0.1667, 0.1793], ["Si", 1.0, 0.5, 0.2208], ["Si", 0.1667, 0.8333, 0.2208], ["Si", 0.0, 0.0, 0.2208], ["Si", 0.1667, 0.3333, 0.2208], ["Si", 0.3333, 0.6667, 0.2208], ["Si", 0.3333, 0.1667, 0.2208], ["Si", 0.5, 0.5, 0.2208], ["Si", 0.6667, 0.8333, 0.2208], ["Si", 0.5, 1.0, 0.2208], ["Si", 0.6667, 0.3333, 0.2208], ["Si", 0.8333, 0.6667, 0.2208], ["Si", 0.8333, 0.1667, 0.2208], ["C", 0.1667, 0.6667, 0.2347], ["C", 0.3333, 0.0, 0.2347], ["C", 0.1667, 0.1667, 0.2347], ["C", 0.3333, 0.5, 0.2347], ["C", 0.5, 0.8333, 0.2347], ["C", 0.5, 0.3333, 0.2347], ["C", 0.6667, 0.6667, 0.2347], ["C", 0.8333, 0.0, 0.2347], ["C", 0.6667, 0.1667, 0.2347], ["C", 0.8333, 0.5, 0.2347], ["C", 0.0, 0.8333, 0.2347], ["C", 0.0, 0.3333, 0.2347], ["H", 0.1667, 0.6667, 0.2581], ["H", 0.3333, 0.0, 0.2581], ["H", 0.1667, 0.1667, 0.2581], ["H", 0.3333, 0.5, 0.2581], ["H", 0.5, 0.8333, 0.2581], ["H", 0.5, 0.3333, 0.2581], ["H", 0.6667, 0.6667, 0.2581], ["H", 0.8333, 0.0, 0.2581], ["H", 0.6667, 0.1667, 0.2581], ["H", 0.8333, 0.5, 0.2581], ["H", 0.0, 0.8333, 0.2581], ["H", 0.0, 0.3333, 0.2581], ["O", 0.5997, 0.3445, 0.8637], ["Y", 0.2727, 0.8529, 0.7205], ["Ga", 0.8583, 0.285, 0.8724], ["Ga", 0.7756, 0.8651, 0.7857], ["O", 0.009, 0.0084, 0.9622], ["O", 0.1631, 0.681, 0.6835], ["O", 0.3832, 0.4725, 0.7518], ["O", 0.441, 0.3717, 0.8079], ["Y", 0.6351, 0.5203, 0.6666], ["Ga", 0.6635, 0.6555, 0.9474], ["O", 0.4941, 0.3827, 0.701], ["O", 0.5934, 0.8412, 0.8481], ["O", 0.4583, 0.5459, 0.8616], ["O", 0.7656, 0.0653, 0.7165], ["O", 0.8179, 0.3586, 0.7374], ["Ga", 0.1003, 0.4406, 0.822], ["O", 0.0157, 0.5085, 0.9628], ["O", 0.1303, 0.2864, 0.826], ["Y", 0.9638, 0.5963, 0.8812], ["O", 0.4714, 0.8114, 0.9091], ["Ga", 0.607, 0.9317, 0.9401], ["O", 0.7477, 0.0293, 0.9124], ["Ga", 0.6056, 0.5092, 0.8797], ["O", 0.9062, 0.9718, 0.8661], ["O", 0.6587, 0.8203, 0.9637], ["O", 0.822, 0.1629, 0.636], ["Y", 0.871, 0.7324, 0.7229], ["O", 0.6342, 0.2406, 0.6941], ["O", 0.7923, 0.6373, 0.8641], ["O", 0.0089, 0.5206, 0.6386], ["O", 0.0031, 0.2602, 0.8878], ["O", 0.0505, 0.5056, 0.7888], ["O", 0.2655, 0.6848, 0.751], ["Ga", 0.9748, 0.2022, 0.6588], ["O", 0.3448, 0.0075, 0.6826], ["Y", 0.2123, 0.2979, 0.8754], ["O", 0.3174, 0.6649, 0.6386], ["Ga", 0.5431, 0.4905, 0.7735], ["Ga", 0.5089, 0.161, 0.6612], ["O", 0.0756, 0.8256, 0.8608], ["Ga", 0.4869, 0.6674, 0.8274], ["O", 0.4548, 0.0054, 0.75], ["Ga", 0.3394, 0.8353, 0.6591], ["O", 0.6961, 0.8456, 0.637], ["O", 0.2871, 0.5995, 0.8203], ["O", 0.5651, 0.7903, 0.7406], ["Ga", 0.972, 0.1017, 0.7267], ["O", 0.0067, 0.0095, 0.6345], ["Ga", 0.8056, 0.2504, 0.7038], ["O", 0.2308, 0.0966, 0.7796], ["O", 0.8194, 0.1529, 0.9647], ["O", 0.3345, 0.6752, 0.964], ["Ga", 0.1741, 0.6646, 0.9474], ["O", 0.8116, 0.3803, 0.9003], ["O", 0.2924, 0.4709, 0.9111], ["Ga", 0.5625, 0.9289, 0.7658], ["Ga", 0.3502, 0.8729, 0.8942], ["Ga", 0.5551, 0.9845, 0.8296], ["O", 0.179, 0.1693, 0.7139], ["Ga", 0.3801, 0.6268, 0.7324], ["O", 0.9045, 0.9292, 0.7517], ["Ga", 0.7412, 0.9713, 0.8737], ["O", 0.3486, 0.1719, 0.6375], ["O", 0.3402, 0.1851, 0.9629], ["O", 0.9253, 0.8604, 0.8071], ["O", 0.6096, 0.6734, 0.7965], ["O", 0.9507, 0.0533, 0.6834], ["Ga", 0.6338, 0.8767, 0.7029], ["Ga", 0.4888, 0.2595, 0.8336], ["Ga", 0.9916, 0.663, 0.6638], ["O", 0.49, 0.3788, 0.9119], ["O", 0.9826, 0.4514, 0.8497], ["Ga", 0.426, 0.1254, 0.7742], ["O", 0.0829, 0.8172, 0.7451], ["Y", 0.591, 0.2489, 0.9218], ["O", 0.4888, 0.507, 0.6349], ["O", 0.6619, 0.3344, 0.9638], ["O", 0.5089, 0.1267, 0.8108], ["Ga", 0.4494, 0.6344, 0.8991], ["O", 0.2789, 0.1381, 0.8409], ["O", 0.7161, 0.7642, 0.691], ["O", 0.1739, 0.8352, 0.6367], ["O", 0.3838, 0.0412, 0.9103], ["O", 0.4946, 0.5049, 0.9645], ["O", 0.4495, 0.8283, 0.6922], ["Y", 0.1737, 0.0582, 0.6713], ["O", 0.1511, 0.3388, 0.6396], ["Ga", 0.2423, 0.2308, 0.8066], ["O", 0.0041, 0.8365, 0.6811], ["Ga", 0.8525, 0.8672, 0.6599], ["O", 0.6355, 0.6698, 0.9084], ["Ga", 0.6441, 0.3775, 0.7259], ["O", 0.5145, 0.3006, 0.7574], ["O", 0.7159, 0.1176, 0.8547], ["Ga", 0.9062, 0.8225, 0.8487], ["Y", 0.1908, 0.002, 0.935], ["O", 0.1834, 0.1816, 0.915], ["O", 0.9876, 0.3396, 0.6856], ["O", 0.6433, 0.3316, 0.6381], ["O", 0.7018, 0.5575, 0.7481], ["Ga", 0.3379, 0.3567, 0.9389], ["Ga", 0.0738, 0.9008, 0.7792], ["O", 0.1854, 0.8396, 0.8026], ["Ga", 0.2351, 0.9397, 0.8386], ["O", 0.825, 0.67, 0.9629], ["Ga", 0.9701, 0.3812, 0.7587], ["O", 0.5136, 0.0035, 0.9621], ["O", 0.8327, 0.5573, 0.691], ["O", 0.0354, 0.2635, 0.75], ["O", 0.1756, 0.3307, 0.9634], ["O", 0.8402, 0.6802, 0.6371], ["O", 0.4941, 0.0023, 0.6375], ["O", 0.3808, 0.9172, 0.8547], ["O", 0.1671, 0.8246, 0.9646], ["O", 0.1694, 0.7207, 0.9088], ["Ga", 0.2506, 0.7094, 0.7914], ["O", 0.2944, 0.5045, 0.6994], ["Ga", 0.3231, 0.3551, 0.7177], ["Ga", 0.1682, 0.5133, 0.669], ["Y", 0.979, 0.1766, 0.9334], ["O", 0.7248, 0.0051, 0.7891], ["O", 0.4507, 0.8438, 0.7992]]}, "structure_after_r2scan": {"lattice_angstrom": [[9.228, 5.328, 0.0], [-9.228, 5.328, 0.0], [0.0, 0.0, 45.604]], "sites_fractional": [["Si", 0.0001, 0.5018, 0.6022], ["Si", 0.1676, 0.8328, 0.6008], ["Si", 0.0007, 0.001, 0.5989], ["Si", 0.1646, 0.3345, 0.6022], ["Si", 0.3302, 0.6636, 0.6018], ["Si", 0.3375, 0.1685, 0.6015], ["Si", 0.497, 0.5006, 0.6005], ["Si", 0.672, 0.8347, 0.6021], ["Si", 0.4995, 0.9981, 0.6007], ["Si", 0.6616, 0.3316, 0.6018], ["Si", 0.8327, 0.6678, 0.6005], ["Si", 0.83, 0.1649, 0.6007], ["C", 0.1661, 0.6662, 0.5872], ["C", 0.3337, 0.0001, 0.5873], ["C", 0.1695, 0.1698, 0.5882], ["C", 0.3292, 0.4989, 0.5876], ["C", 0.5004, 0.8312, 0.5888], ["C", 0.4992, 0.3341, 0.5868], ["C", 0.6667, 0.667, 0.5871], ["C", 0.834, 0.0012, 0.5864], ["C", 0.6643, 0.1662, 0.5877], ["C", 0.8317, 0.4989, 0.5886], ["C", 0.0007, 0.8331, 0.587], ["C", 0.9986, 0.3341, 0.5881], ["Si", 0.1665, 0.6663, 0.5459], ["Si", 0.3334, 0.0, 0.5458], ["Si", 0.1678, 0.168, 0.546], ["Si", 0.3318, 0.4995, 0.546], ["Si", 0.5, 0.8325, 0.5464], ["Si", 0.4998, 0.3332, 0.5458], ["Si", 0.6668, 0.6668, 0.5459], ["Si", 0.8331, 0.9999, 0.5455], ["Si", 0.6659, 0.1666, 0.5459], ["Si", 0.8328, 0.4995, 0.5463], ["Si", 1.0, 0.8328, 0.5456], ["Si", 0.0001, 0.3338, 0.5462], ["C", 0.1667, 0.5, 0.532], ["C", 0.3333, 0.8333, 0.532], ["C", 0.1667, 1.0, 0.532], ["C", 0.3333, 0.3333, 0.532], ["C", 0.5, 0.6667, 0.532], ["C", 0.5, 0.1667, 0.532], ["C", 0.6667, 0.5, 0.532], ["C", 0.8333, 0.8333, 0.532], ["C", 0.6667, 1.0, 0.532], ["C", 0.8333, 0.3333, 0.532], ["C", 0.0, 0.6667, 0.532], ["C", 0.0, 0.1667, 0.532], ["Si", 0.1667, 0.5, 0.4905], ["Si", 0.3333, 0.8333, 0.4905], ["Si", 0.1667, 1.0, 0.4905], ["Si", 0.3333, 0.3333, 0.4905], ["Si", 0.5, 0.6667, 0.4905], ["Si", 0.5, 0.1667, 0.4905], ["Si", 0.6667, 0.5, 0.4905], ["Si", 0.8333, 0.8333, 0.4905], ["Si", 0.6667, 1.0, 0.4905], ["Si", 0.8333, 0.3333, 0.4905], ["Si", 0.0, 0.6667, 0.4905], ["Si", 0.0, 0.1667, 0.4905], ["C", 0.1667, 0.6667, 0.4767], ["C", 0.3333, 0.0, 0.4767], ["C", 0.1667, 0.1667, 0.4767], ["C", 0.3333, 0.5, 0.4767], ["C", 0.5, 0.8333, 0.4767], ["C", 0.5, 0.3333, 0.4767], ["C", 0.6667, 0.6667, 0.4767], ["C", 0.8333, 0.0, 0.4767], ["C", 0.6667, 0.1667, 0.4767], ["C", 0.8333, 0.5, 0.4767], ["C", 0.0, 0.8333, 0.4767], ["C", 0.0, 0.3333, 0.4767], ["Si", 0.1667, 0.6667, 0.4353], ["Si", 0.3333, 0.0, 0.4353], ["Si", 0.1667, 0.1667, 0.4353], ["Si", 0.3333, 0.5, 0.4353], ["Si", 0.5, 0.8333, 0.4353], ["Si", 0.5, 0.3333, 0.4353], ["Si", 0.6667, 0.6667, 0.4353], ["Si", 0.8333, 0.0, 0.4353], ["Si", 0.6667, 0.1667, 0.4353], ["Si", 0.8333, 0.5, 0.4353], ["Si", 0.0, 0.8333, 0.4353], ["Si", 0.0, 0.3333, 0.4353], ["C", 1.0, 0.5, 0.4216], ["C", 0.1667, 0.8333, 0.4216], ["C", 0.0, 0.0, 0.4216], ["C", 0.1667, 0.3333, 0.4216], ["C", 0.3333, 0.6667, 0.4216], ["C", 0.3333, 0.1667, 0.4216], ["C", 0.5, 0.5, 0.4216], ["C", 0.6667, 0.8333, 0.4216], ["C", 0.5, 1.0, 0.4216], ["C", 0.6667, 0.3333, 0.4216], ["C", 0.8333, 0.6667, 0.4216], ["C", 0.8333, 0.1667, 0.4216], ["Si", 1.0, 0.5, 0.3801], ["Si", 0.1667, 0.8333, 0.3801], ["Si", 0.0, 0.0, 0.3801], ["Si", 0.1667, 0.3333, 0.3801], ["Si", 0.3333, 0.6667, 0.3801], ["Si", 0.3333, 0.1667, 0.3801], ["Si", 0.5, 0.5, 0.3801], ["Si", 0.6667, 0.8333, 0.3801], ["Si", 0.5, 1.0, 0.3801], ["Si", 0.6667, 0.3333, 0.3801], ["Si", 0.8333, 0.6667, 0.3801], ["Si", 0.8333, 0.1667, 0.3801], ["C", 0.1667, 0.6667, 0.3662], ["C", 0.3333, 0.0, 0.3662], ["C", 0.1667, 0.1667, 0.3662], ["C", 0.3333, 0.5, 0.3662], ["C", 0.5, 0.8333, 0.3662], ["C", 0.5, 0.3333, 0.3662], ["C", 0.6667, 0.6667, 0.3662], ["C", 0.8333, 0.0, 0.3662], ["C", 0.6667, 0.1667, 0.3662], ["C", 0.8333, 0.5, 0.3662], ["C", 0.0, 0.8333, 0.3662], ["C", 0.0, 0.3333, 0.3662], ["H", 0.1667, 0.6667, 0.3428], ["H", 0.3333, 0.0, 0.3428], ["H", 0.1667, 0.1667, 0.3428], ["H", 0.3333, 0.5, 0.3428], ["H", 0.5, 0.8333, 0.3428], ["H", 0.5, 0.3333, 0.3428], ["H", 0.6667, 0.6667, 0.3428], ["H", 0.8333, 0.0, 0.3428], ["H", 0.6667, 0.1667, 0.3428], ["H", 0.8333, 0.5, 0.3428], ["H", 0.0, 0.8333, 0.3428], ["H", 0.0, 0.3333, 0.3428], ["Si", 0.0003, 0.4982, 0.9991], ["Si", 0.1666, 0.8304, 0.001], ["Si", 0.0005, 0.9999, 0.9987], ["Si", 0.167, 0.3317, 0.9995], ["Si", 0.3341, 0.6671, 0.0001], ["Si", 0.3353, 0.1699, 0.9997], ["Si", 0.4969, 0.4977, 0.0013], ["Si", 0.6662, 0.8314, 0.001], ["Si", 0.5044, 0.0017, 0.9987], ["Si", 0.667, 0.3337, 0.9992], ["Si", 0.8339, 0.6652, 0.9991], ["Si", 0.8304, 0.1653, 0.9999], ["C", 0.1669, 0.665, 0.0142], ["C", 0.3354, 0.0008, 0.0123], ["C", 0.1668, 0.1655, 0.0135], ["C", 0.3319, 0.4995, 0.0137], ["C", 0.5011, 0.8341, 0.0134], ["C", 0.5002, 0.3337, 0.0139], ["C", 0.6664, 0.6649, 0.0136], ["C", 0.8334, 0.9982, 0.0133], ["C", 0.6659, 0.167, 0.0138], ["C", 0.8347, 0.5, 0.013], ["C", 0.9999, 0.8329, 0.013], ["C", 0.9999, 0.3318, 0.013], ["Si", 0.1664, 0.6659, 0.0553], ["Si", 0.3342, 0.0006, 0.0547], ["Si", 0.1665, 0.1663, 0.0549], ["Si", 0.3326, 0.4996, 0.0552], ["Si", 0.5002, 0.8338, 0.0551], ["Si", 0.4999, 0.3331, 0.0552], ["Si", 0.6667, 0.6662, 0.0552], ["Si", 0.8335, 0.9996, 0.0549], ["Si", 0.6663, 0.1666, 0.0549], ["Si", 0.8338, 0.5, 0.0547], ["Si", 0.9997, 0.8331, 0.0548], ["Si", 1.0, 0.3331, 0.0547], ["C", 0.1667, 0.5, 0.0689], ["C", 0.3333, 0.8333, 0.0689], ["C", 0.1667, 1.0, 0.0689], ["C", 0.3333, 0.3333, 0.0689], ["C", 0.5, 0.6667, 0.0689], ["C", 0.5, 0.1667, 0.0689], ["C", 0.6667, 0.5, 0.0689], ["C", 0.8333, 0.8333, 0.0689], ["C", 0.6667, 1.0, 0.0689], ["C", 0.8333, 0.3333, 0.0689], ["C", 0.0, 0.6667, 0.0689], ["C", 0.0, 0.1667, 0.0689], ["Si", 0.1667, 0.5, 0.1104], ["Si", 0.3333, 0.8333, 0.1104], ["Si", 0.1667, 1.0, 0.1104], ["Si", 0.3333, 0.3333, 0.1104], ["Si", 0.5, 0.6667, 0.1104], ["Si", 0.5, 0.1667, 0.1104], ["Si", 0.6667, 0.5, 0.1104], ["Si", 0.8333, 0.8333, 0.1104], ["Si", 0.6667, 1.0, 0.1104], ["Si", 0.8333, 0.3333, 0.1104], ["Si", 0.0, 0.6667, 0.1104], ["Si", 0.0, 0.1667, 0.1104], ["C", 0.1667, 0.6667, 0.1243], ["C", 0.3333, 0.0, 0.1243], ["C", 0.1667, 0.1667, 0.1243], ["C", 0.3333, 0.5, 0.1243], ["C", 0.5, 0.8333, 0.1243], ["C", 0.5, 0.3333, 0.1243], ["C", 0.6667, 0.6667, 0.1243], ["C", 0.8333, 0.0, 0.1243], ["C", 0.6667, 0.1667, 0.1243], ["C", 0.8333, 0.5, 0.1243], ["C", 0.0, 0.8333, 0.1243], ["C", 0.0, 0.3333, 0.1243], ["Si", 0.1667, 0.6667, 0.1656], ["Si", 0.3333, 0.0, 0.1656], ["Si", 0.1667, 0.1667, 0.1656], ["Si", 0.3333, 0.5, 0.1656], ["Si", 0.5, 0.8333, 0.1656], ["Si", 0.5, 0.3333, 0.1656], ["Si", 0.6667, 0.6667, 0.1656], ["Si", 0.8333, 0.0, 0.1656], ["Si", 0.6667, 0.1667, 0.1656], ["Si", 0.8333, 0.5, 0.1656], ["Si", 0.0, 0.8333, 0.1656], ["Si", 0.0, 0.3333, 0.1656], ["C", 1.0, 0.5, 0.1793], ["C", 0.1667, 0.8333, 0.1793], ["C", 0.0, 0.0, 0.1793], ["C", 0.1667, 0.3333, 0.1793], ["C", 0.3333, 0.6667, 0.1793], ["C", 0.3333, 0.1667, 0.1793], ["C", 0.5, 0.5, 0.1793], ["C", 0.6667, 0.8333, 0.1793], ["C", 0.5, 1.0, 0.1793], ["C", 0.6667, 0.3333, 0.1793], ["C", 0.8333, 0.6667, 0.1793], ["C", 0.8333, 0.1667, 0.1793], ["Si", 1.0, 0.5, 0.2208], ["Si", 0.1667, 0.8333, 0.2208], ["Si", 0.0, 0.0, 0.2208], ["Si", 0.1667, 0.3333, 0.2208], ["Si", 0.3333, 0.6667, 0.2208], ["Si", 0.3333, 0.1667, 0.2208], ["Si", 0.5, 0.5, 0.2208], ["Si", 0.6667, 0.8333, 0.2208], ["Si", 0.5, 1.0, 0.2208], ["Si", 0.6667, 0.3333, 0.2208], ["Si", 0.8333, 0.6667, 0.2208], ["Si", 0.8333, 0.1667, 0.2208], ["C", 0.1667, 0.6667, 0.2347], ["C", 0.3333, 0.0, 0.2347], ["C", 0.1667, 0.1667, 0.2347], ["C", 0.3333, 0.5, 0.2347], ["C", 0.5, 0.8333, 0.2347], ["C", 0.5, 0.3333, 0.2347], ["C", 0.6667, 0.6667, 0.2347], ["C", 0.8333, 0.0, 0.2347], ["C", 0.6667, 0.1667, 0.2347], ["C", 0.8333, 0.5, 0.2347], ["C", 0.0, 0.8333, 0.2347], ["C", 0.0, 0.3333, 0.2347], ["H", 0.1667, 0.6667, 0.2581], ["H", 0.3333, 0.0, 0.2581], ["H", 0.1667, 0.1667, 0.2581], ["H", 0.3333, 0.5, 0.2581], ["H", 0.5, 0.8333, 0.2581], ["H", 0.5, 0.3333, 0.2581], ["H", 0.6667, 0.6667, 0.2581], ["H", 0.8333, 0.0, 0.2581], ["H", 0.6667, 0.1667, 0.2581], ["H", 0.8333, 0.5, 0.2581], ["H", 0.0, 0.8333, 0.2581], ["H", 0.0, 0.3333, 0.2581], ["O", 0.5901, 0.3283, 0.8633], ["Y", 0.2667, 0.8383, 0.7202], ["Ga", 0.8505, 0.2674, 0.8719], ["Ga", 0.7709, 0.8491, 0.7852], ["O", 0.0078, 0.0056, 0.9625], ["O", 0.1615, 0.6693, 0.6835], ["O", 0.3801, 0.4607, 0.7512], ["O", 0.4328, 0.3542, 0.8073], ["Y", 0.6341, 0.506, 0.6659], ["Ga", 0.661, 0.6495, 0.9474], ["O", 0.492, 0.3713, 0.701], ["O", 0.5833, 0.8225, 0.8488], ["O", 0.4533, 0.5308, 0.8614], ["O", 0.7609, 0.0535, 0.7164], ["O", 0.8128, 0.3429, 0.737], ["Ga", 0.0933, 0.4227, 0.8213], ["O", 0.0134, 0.5058, 0.9632], ["O", 0.1247, 0.2698, 0.8257], ["Y", 0.9603, 0.5785, 0.8813], ["O", 0.4654, 0.8001, 0.9088], ["Ga", 0.5975, 0.9188, 0.94], ["O", 0.7406, 0.0173, 0.9126], ["Ga", 0.5993, 0.4925, 0.88], ["O", 0.8948, 0.9467, 0.8674], ["O", 0.656, 0.8146, 0.9637], ["O", 0.8215, 0.1584, 0.6363], ["Y", 0.867, 0.7171, 0.7225], ["O", 0.6306, 0.2289, 0.6937], ["O", 0.7876, 0.6182, 0.8651], ["O", 0.0079, 0.5135, 0.6386], ["O", 0.9971, 0.2449, 0.8872], ["O", 0.0463, 0.4893, 0.7881], ["O", 0.2636, 0.6712, 0.7508], ["Ga", 0.9738, 0.1911, 0.6584], ["O", 0.3436, 0.9963, 0.6828], ["Y", 0.2088, 0.2875, 0.8752], ["O", 0.3168, 0.6588, 0.6384], ["Ga", 0.5373, 0.4748, 0.773], ["Ga", 0.5071, 0.1518, 0.6604], ["O", 0.0689, 0.8078, 0.8605], ["Ga", 0.4806, 0.6513, 0.827], ["O", 0.4474, 0.9869, 0.7504], ["Ga", 0.3389, 0.8266, 0.6591], ["O", 0.6952, 0.8422, 0.6374], ["O", 0.2799, 0.5829, 0.8207], ["O", 0.5633, 0.7765, 0.7406], ["Ga", 0.9694, 0.0879, 0.7263], ["O", 0.005, 0.0046, 0.635], ["Ga", 0.802, 0.2381, 0.7028], ["O", 0.2242, 0.0775, 0.7798], ["O", 0.822, 0.155, 0.9647], ["O", 0.3343, 0.6753, 0.9641], ["Ga", 0.1717, 0.6599, 0.9478], ["O", 0.8056, 0.3627, 0.9002], ["O", 0.2903, 0.462, 0.9108], ["Ga", 0.5567, 0.9119, 0.7658], ["Ga", 0.343, 0.8615, 0.8944], ["Ga", 0.5474, 0.9667, 0.8299], ["O", 0.1778, 0.1559, 0.7143], ["Ga", 0.3779, 0.6152, 0.7312], ["O", 0.9018, 0.9149, 0.7519], ["Ga", 0.733, 0.9527, 0.8744], ["O", 0.348, 0.1655, 0.638], ["O", 0.3384, 0.1803, 0.9631], ["O", 0.9178, 0.8411, 0.8071], ["O", 0.6044, 0.6562, 0.7966], ["O", 0.9497, 0.0434, 0.6839], ["Ga", 0.6321, 0.8652, 0.7027], ["Ga", 0.4814, 0.243, 0.8331], ["Ga", 0.9916, 0.6548, 0.6634], ["O", 0.4895, 0.3672, 0.9126], ["O", 0.9759, 0.4337, 0.8491], ["Ga", 0.4201, 0.1085, 0.774], ["O", 0.0764, 0.7974, 0.7454], ["Y", 0.5877, 0.2349, 0.9238], ["O", 0.4896, 0.5019, 0.6354], ["O", 0.6611, 0.334, 0.9642], ["O", 0.5024, 0.1095, 0.8108], ["Ga", 0.4468, 0.6248, 0.8981], ["O", 0.2717, 0.1202, 0.8405], ["O", 0.7153, 0.7537, 0.6911], ["O", 0.1718, 0.8297, 0.6371], ["O", 0.3776, 0.029, 0.9108], ["O", 0.4922, 0.501, 0.9645], ["O", 0.4461, 0.8141, 0.6928], ["Y", 0.1722, 0.0469, 0.6709], ["O", 0.15, 0.3339, 0.6399], ["Ga", 0.2346, 0.2125, 0.8063], ["O", 0.0038, 0.8262, 0.6818], ["Ga", 0.8495, 0.8561, 0.6596], ["O", 0.6306, 0.6587, 0.9084], ["Ga", 0.6384, 0.3619, 0.7258], ["O", 0.5117, 0.2844, 0.7577], ["O", 0.7093, 0.0986, 0.8546], ["Ga", 0.8981, 0.8019, 0.8488], ["Y", 0.1865, 0.9964, 0.9357], ["O", 0.1815, 0.1752, 0.9149], ["O", 0.9857, 0.3272, 0.6859], ["O", 0.6428, 0.3244, 0.638], ["O", 0.6967, 0.5421, 0.7477], ["Ga", 0.3362, 0.3499, 0.9391], ["Ga", 0.0667, 0.882, 0.779], ["O", 0.1785, 0.8207, 0.8026], ["Ga", 0.2277, 0.922, 0.8382], ["O", 0.824, 0.6683, 0.963], ["Ga", 0.966, 0.3665, 0.7578], ["O", 0.5157, 0.0026, 0.962], ["O", 0.8333, 0.5456, 0.6906], ["O", 0.0275, 0.2437, 0.7511], ["O", 0.1737, 0.3266, 0.9634], ["O", 0.8389, 0.6748, 0.6374], ["O", 0.4933, 0.9939, 0.6376], ["O", 0.3741, 0.9025, 0.8548], ["O", 0.1657, 0.8208, 0.9647], ["O", 0.1638, 0.7074, 0.9087], ["Ga", 0.2448, 0.692, 0.7909], ["O", 0.2895, 0.4906, 0.6989], ["Ga", 0.32, 0.3431, 0.717], ["Ga", 0.1656, 0.5022, 0.6676], ["Y", 0.9755, 0.1695, 0.9338], ["O", 0.7177, 0.9866, 0.7895], ["O", 0.445, 0.8259, 0.7994]]}, "definitions": "The barrier for holes is the channel's valence edge less the insulator's, and that for electrons is the insulator's conduction edge less the channel's. By our own rule, the glass's valence edge passes over one filled level for every 20 anions, which in oxides usually puts it 0.2 to 0.7 eV under the highest, and with nitrogen can put it further. Its conduction edge passes over up to as many empty levels that are spread over fewer than ten atoms.", "run_times": ["r²SCAN and HSE06 on the channel's crystal (8 atoms): 8 s on 16 vCPUs (Intel Xeon).", "melt, quench and vibrations of the glass with PET-MAD, 6 runs (115 atoms): 2,628 to 3,649 s each on 4 vCPUs (AMD EPYC).", "r²SCAN relaxation of the glass in the DFT code, 6 runs (115 atoms): 201 to 495 s each on 16 vCPUs (AMD EPYC).", "levels of the glass in the DFT code, once with HSE06 and twice with dielectric-dependent PBE0, 6 runs (115 atoms): 337 to 720 s each on 16 vCPUs (AMD EPYC, Intel Xeon).", "melt and quench of the insulator on the channel with PET-MAD, 10 runs (290 atoms): 922 to 2,037 s each on 16 vCPUs (AMD EPYC, Intel Xeon).", "r²SCAN relaxation of the stack in the DFT code, 10 runs (386 atoms): 173 to 498 s each on 16 vCPUs (AMD EPYC, Intel Xeon)."]}